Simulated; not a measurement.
{"series": "Core levels after a step on α-cristobalite SiO₂(101) with 4.9 single silanols per nm²: first HfL₄ binds at O–H and loses L as HL; and in this step H₂O₂ replaces the grafted group's L with OOH, releasing HL", "what_changes": "the ligand L", "about": "These values are gathered from the members' own records, and the series may have further members that aren't given here. A pair of members is compared in the methods that have both. The methods disagree on it if two put it in opposite orders, each by more than any stated margin, and it's otherwise too close to tell if one is within that margin. Signs are counted likewise. A percentage is null where the mean size is within the margin. Agreement between methods doesn't show that they're right.", "quantities": [{"quantity": "Hf 4f7/2 binding energy from the clean face's vacuum level, in eV", "methods_and_checks": ["Plane-wave PAW DFT in VASP 6.6.1, as the difference of total energies with and without a core hole, corrected on a surface for the hole's periodic images. Each functional takes the same structure, which r²SCAN+rVV10 in our DFT code relaxed, mostly from a learned potential's proposal. Each element's binding energies are tied to one measured line, so the functionals' agreement on their size shows little, and it's their changes between members that test them. The runs have a frozen core, and on our test molecules r²SCAN's 2p shifts of Al, Si, P and S were on average 6 to 7% larger than all-electron PySCF's, by up to 0.6 eV, and some metals' were off by as large a share or more. A small shift whose initial- and final-state parts nearly cancel can be off by a larger one. A member with unlike atoms of an element gives the sort that its note names. Unless the quantity names an element, that atom can be of another element from one member to the next, as the one that binds comes first. Outside metals each face has its own zero, its vacuum level, so a change of binding energy between faces includes that of their potentials, and spectra wouldn't show it as it stands. Members can differ in their site and coverage, and their own records have the known errors."], "members": [{"member": "Cl", "note": "4f7/2 of Hf in Cl2HHfO2, bonded to 2 O and 2 Cl, and to 2 O of the surface; its sort is unchecked against measurements", "r²SCAN": 23.23, "HSE06": 23.27, "PBEsol": 22.79}, {"member": "NEtMe", "note": "4f7/2 of Hf in C6H17HfN2O2, bonded to 2 N and 2 O, and to 2 O of the surface; its sort is unchecked against measurements", "r²SCAN": 21.21, "HSE06": 21.25, "PBEsol": 20.87}], "agreement": {"margin": 0.1, "all methods": {"on_each_member's_sign": {"agree": 2, "disagree": 0}, "on_each_pair's_order": {"agree": 1, "disagree": 0}}, "HSE06 against r²SCAN": {"on_each_member's_sign": {"agree": 2, "disagree": 0}, "on_each_pair's_order": {"agree": 1, "disagree": 0}, "mean_difference": 0.04, "mean_absolute_difference_as_percent_of_the_mean_size": 0.2, "mean_absolute_difference_in_changes_between_members_as_percent_of_their_mean_size": 0.0}, "PBEsol against r²SCAN": {"on_each_member's_sign": {"agree": 2, "disagree": 0}, "on_each_pair's_order": {"agree": 1, "disagree": 0}, "mean_difference": -0.39, "mean_absolute_difference_as_percent_of_the_mean_size": 1.8, "mean_absolute_difference_in_changes_between_members_as_percent_of_their_mean_size": 5.0}}}, {"quantity": "O 1s binding energy from the clean face's vacuum level, in eV", "methods_and_checks": ["Plane-wave PAW DFT in VASP 6.6.1, as the difference of total energies with and without a core hole, corrected on a surface for the hole's periodic images. Each functional takes the same structure, which r²SCAN+rVV10 in our DFT code relaxed, mostly from a learned potential's proposal. Each element's binding energies are tied to one measured line, so the functionals' agreement on their size shows little, and it's their changes between members that test them. The runs have a frozen core, and on our test molecules r²SCAN's 2p shifts of Al, Si, P and S were on average 6 to 7% larger than all-electron PySCF's, by up to 0.6 eV, and some metals' were off by as large a share or more. A small shift whose initial- and final-state parts nearly cancel can be off by a larger one. A member with unlike atoms of an element gives the sort that its note names. Unless the quantity names an element, that atom can be of another element from one member to the next, as the one that binds comes first. Outside metals each face has its own zero, its vacuum level, so a change of binding energy between faces includes that of their potentials, and spectra wouldn't show it as it stands. Members can differ in their site and coverage, and their own records have the known errors."], "members": [{"member": "Cl", "note": "1s of O in Cl2HHfO2, bonded to O and Hf; its own record has a doubt; its sort is unchecked against measurements. Its energy was slow to settle, probably as electrons drifted into a level that the hole pulls down, so every functional's value may include some or all of that transfer.", "HSE06": 539.27, "PBEsol": 539.25}, {"member": "NEtMe", "note": "1s of O in C6H17HfN2O2, bonded to H, O and Hf; its own record has a doubt; its sort is unchecked against measurements. Its energy was slow to settle, probably as electrons drifted into a level that the hole pulls down, so every functional's value may include some or all of that transfer.", "HSE06": 539.18, "PBEsol": 538.91}]}, {"quantity": "shift from the substrate's own line, of a surface atom that the species has changed, in eV", "methods_and_checks": ["Plane-wave PAW DFT in VASP 6.6.1, as the difference of total energies with and without a core hole, corrected on a surface for the hole's periodic images. Each functional takes the same structure, which r²SCAN+rVV10 in our DFT code relaxed, mostly from a learned potential's proposal. Each element's binding energies are tied to one measured line, so the functionals' agreement on their size shows little, and it's their changes between members that test them. The runs have a frozen core, and on our test molecules r²SCAN's 2p shifts of Al, Si, P and S were on average 6 to 7% larger than all-electron PySCF's, by up to 0.6 eV, and some metals' were off by as large a share or more. A small shift whose initial- and final-state parts nearly cancel can be off by a larger one. A member with unlike atoms of an element gives the sort that its note names. Unless the quantity names an element, that atom can be of another element from one member to the next, as the one that binds comes first. Outside metals each face has its own zero, its vacuum level, so a change of binding energy between faces includes that of their potentials, and spectra wouldn't show it as it stands. Members can differ in their site and coverage, and their own records have the known errors."], "members": [{"member": "Cl", "note": "1s of surface O bonded to Si, and to Hf of the species; its sort is unchecked against measurements", "r²SCAN": -0.65, "HSE06": -0.65, "PBEsol": -0.61}, {"member": "NEtMe", "note": "1s of surface O bonded to Si, and to Hf of the species; its sort is unchecked against measurements", "r²SCAN": -1.67, "HSE06": -1.66, "PBEsol": -1.61}], "agreement": {"margin": 0.1, "all methods": {"on_each_member's_sign": {"agree": 2, "disagree": 0}, "on_each_pair's_order": {"agree": 1, "disagree": 0}}, "HSE06 against r²SCAN": {"on_each_member's_sign": {"agree": 2, "disagree": 0}, "on_each_pair's_order": {"agree": 1, "disagree": 0}, "mean_difference": 0.005, "mean_absolute_difference_as_percent_of_the_mean_size": 0.4, "mean_absolute_difference_in_changes_between_members_as_percent_of_their_mean_size": 1.0}, "PBEsol against r²SCAN": {"on_each_member's_sign": {"agree": 2, "disagree": 0}, "on_each_pair's_order": {"agree": 1, "disagree": 0}, "mean_difference": 0.05, "mean_absolute_difference_as_percent_of_the_mean_size": 4.3, "mean_absolute_difference_in_changes_between_members_as_percent_of_their_mean_size": 2.0}}}]}